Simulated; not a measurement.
{"formula": "SrAg9Sn2", "space_group": "R-3m", "property": "orbital make-up of the electronic states", "method": {"name": "r²SCAN, with Löwdin's projections of the states", "program": "our DFT code", "known_error": "In our tests on 61 crystals, our DFT code and VASP agreed within 0.05 eV on a centre and 1 point on a share nine times in ten, but another choice of orbitals often changes a share by 10 to 60% of itself, and typically moves a centre by 0.1 eV, or by 0.3 for an early metal's d and 0.7 for a metal's p."}, "notes": ["Our DFT code projects the states on free atoms' orbitals, made orthogonal by Löwdin's method, and our own script averages over energy, so counts and shares are approximate.", "A shell's centre is the mean energy of the middle 80% of its filled states, over all its element's atoms, and its marks are the means around their 10% and 90% points. Its count includes its share of the bonds, so a formally empty shell has one too.", "Energies are from the Fermi level, and states are counted down to −12 eV, or −17 for Sn 5s and Sn 5p. A shell may have gaps between its marks, so its centre is a mean and needn't be a level. Weight in a distant band can pull a mark far out, and the centre too.", "Densities of states are of both spins, and are converged to about 5%, except beside narrow peaks and in dips. Those at the Fermi level are averaged over about 0.1 eV, so beside a steep edge they take in its tail.", "The empty d shell of Sr is projected on for the shares, and not for the counts.", "The d shell of Sr is wide enough to take in part of the neighbours' states, so its weight at the Fermi level can be too high.", "These states are calculated without spin–orbit coupling, which would split Sn 5p."], "caution": "Some of these results are doubtful; see the notes after them.", "values": {"filled_shells": {"Ag 4d": {"electrons_per_atom": 9.9, "centre_eV": -4.87, "lower_mark_eV": -6.1, "upper_mark_eV": -3.6}, "Sn 5s": {"electrons_per_atom": 1.8, "centre_eV": -6.68, "lower_mark_eV": -9.1, "upper_mark_eV": -2.1}, "Sn 5p": {"electrons_per_atom": 2.9, "centre_eV": -2.71, "lower_mark_eV": -6.3, "upper_mark_eV": -0.4}}, "states_at_the_fermi_level_per_eV_per_atom": 0.28, "mean_states_per_eV_per_atom_in_ranges_from_the_fermi_level": {"−1.5 to 0 eV": 0.33, "−0.3 to 0 eV": 0.32, "0 to 0.3 eV": 0.34, "0 to 1.5 eV": 0.33}, "shares_at_the_fermi_level_percent": {"Sn 5p": 35, "Sr 4d": 12, "Ag 4d": 9, "Sn 5s": 4, "the rest": 40}, "states_at_the_fermi_level_per_eV_per_atom_of_its_element": {"Sr 4d": 0.39, "Ag 4d": 0.034, "Sn 5s": 0.069, "Sn 5p": 0.58}}, "structure": {"cell": {"a": 5.637, "c": 27.194}, "sites": [["Sr", "3a", 0, 0, 0], ["Ag", "3b", 0, 0, 0.5], ["Ag", "6c", 0, 0, 0.3342], ["Ag", "18h", 0.1643, 0.8357, 0.2481], ["Sn", "6c", 0, 0, 0.1455]], "relaxed_in": "r²SCAN", "starting_structure": "a calculated one from the Alexandria database"}, "ground_state": {"method": "r²SCAN", "program": "our DFT code", "energy_above_hull_meV_per_atom": 105, "magnetic_order": "none"}, "notes_on_the_results": {"notes": ["Within 1.5 eV of the Fermi level the density of states, per eV and atom and averaged over about 0.1 eV, is highest (0.41) at +0.55 eV. Within 1.5 eV of the Fermi level it is lowest (0.25) at +0.80 eV.", "The rest of the states lies in shells that aren't named, such as most elements' outer s, or in no orbital, as between the atoms. At the Fermi level it is so large that the named shells are a poor description. Most metals' empty p shells aren't projected on, so their neighbours' counts and shares take in part of that weight."]}, "run_times": {"this_property": ["Our DFT code, r²SCAN single point with density of states, 2 runs (12 atoms, 8×8×8 k-mesh, 14×14×14 k-mesh for the density of states): 50 to 63 s each on 16 vCPUs (Intel Xeon).", "Of these, the runs added for the analysis of the shells (methods run: r²SCAN) used 13 vCPU-minutes.", "Of these, the runs added for the analysis of the Fermi level (methods run: r²SCAN) used 17 vCPU-minutes.", "A calculation may also rest on runs that weren't added for it."]}}